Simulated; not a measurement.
{"formula": "C10H12IN5O3", "space_group": "P2_1", "property": "Bader charges", "method": {"name": "r²SCAN+rVV10, with Bader's analysis of the density", "program": "our DFT code", "known_error": "In our tests on over 100 crystals, our DFT code's and VASP's mean charges of an element differed by 0.01 e in the median, and by about 0.3 e at most, in perchlorates, where our DFT code's match a calculation with all the electrons."}, "notes": ["Sites are numbered by element in the order of the structure's list, and are given only where an element's atoms differ by 0.05 e or more.", "A Bader charge is not an oxidation state: in a salt it's usually smaller, and in an alloy it also counts how the atoms share the space.", "Our own script averages the atoms' charges, and gives any maximum of the density on a bond between two like atoms of a non-metal or metalloid to those atoms.", "The values leave out spin–orbit coupling.", "The remaining notes are on the crystal's structure and ground state.", "In a crystal of molecules, the gap in r²SCAN+rVV10 was typically 35 to 45% narrower than by G₀W₀ in our tests."], "values": {"mean_charges_e": {"C": 0.62, "H": 0.22, "O": -1.17, "N": -1.11, "I": 0.26}, "charges_of_unlike_sites_e": {"C1": 0.85, "C2": 0.52, "C3": 0.01, "C4": 0.46, "C5": 0.55, "C6": 1.05, "C7": 0.38, "C8": 0.01, "C9": 1.17, "C10": 1.17, "H1": 0.1, "H2": 0.05, "H3": 0.02, "H4": 0.03, "H5": 0.03, "H6": 0.62, "H7": 0.04, "H8": 0.04, "H9": 0.52, "H10": 0.62, "H11": 0.46, "H12": 0.08, "O1": -1.2, "O2": -1.1, "O3": -1.2, "N1": -0.88, "N2": -0.74, "N3": -1.31, "N4": -1.32, "N5": -1.31}, "mean_basin_volumes_Å3": {"C": 7.4, "H": 4.9, "O": 14.9, "N": 14.8, "I": 39.7}}, "structure": {"cell": {"a": 9.127, "b": 7.032, "c": 9.678, "beta": 110.14}, "sites": [["C", "2a", 0.0213, 0, 0.1892], ["C", "2a", 0.0274, 0.5664, 0.3086], ["C", "2a", 0.1157, 0.0613, 0.3447], ["C", "2a", 0.1392, 0.7246, 0.307], ["C", "2a", 0.1595, 0.873, 0.4296], ["C", "2a", 0.2651, 0.4453, 0.9538], ["C", "2a", 0.3413, 0.4376, 0.7592], ["C", "2a", 0.3985, 0.4237, 0.9146], ["C", "2a", 0.4052, 0.4187, 0.1906], ["C", "2a", 0.456, 0.9097, 0.9694], ["H", "2a", 0.0254, 0.096, 0.1022], ["H", "2a", 0.0542, 0.1595, 0.3921], ["H", "2a", 0.0855, 0.1248, 0.6955], ["H", "2a", 0.0784, 0.4919, 0.4143], ["H", "2a", 0.0794, 0.8417, 0.4886], ["H", "2a", 0.0883, 0.4404, 0.1532], ["H", "2a", 0.2224, 0.129, 0.3425], ["H", "2a", 0.2527, 0.663, 0.3188], ["H", "2a", 0.2148, 0.9006, 0.9078], ["H", "2a", 0.3228, 0.8878, 0.6319], ["H", "2a", 0.3161, 0.8973, 0.0942], ["H", "2a", 0.4121, 0.4109, 0.3047], ["O", "2a", -0.001, 0.4394, 0.1884], ["O", "2a", 0.0887, 0.8256, 0.1687], ["O", "2a", 0.315, 0.8714, 0.529], ["N", "2a", 0.1432, 0.4751, 0.8279], ["N", "2a", 0.1899, 0.4679, 0.7078], ["N", "2a", 0.2627, 0.4387, 0.0918], ["N", "2a", 0.32, 0.901, 0.9912], ["N", "2a", 0.4576, 0.9076, 0.8302], ["I", "2a", 0.4686, 0.4101, 0.6201]], "relaxed_in": "r²SCAN+rVV10", "starting_structure": "a measured one from the Crystallography Open Database"}, "ground_state": {"method": "r²SCAN+rVV10", "program": "our DFT code", "energy_above_hull_meV_per_atom": 267, "magnetic_order": "none"}, "notes_on_the_results": {"notes": ["The remaining notes are on the crystal's structure and ground state.", "Its volume ends 6% smaller than in the measured structure from which it began. The calculation leaves out thermal and zero-point expansion."]}, "run_times": {"this_property": ["Our DFT code, r²SCAN+rVV10 single point with Bader charges (62 atoms, 72 k-points): 58 s on 16 vCPUs (Intel Xeon)."]}}